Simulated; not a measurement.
{"material": "Ir(111) on YPO₄(100) (zircon structure)", "family": "metal films on oxides and halides", "design": {"metal": "Ir(111)", "substrate": "YPO4(100)"}, "interface": "Ir(111) on YPO₄(100) (zircon structure)", "metal_structure": "fcc", "model": "A clean film on a clean face, at 0 K. It is strained to a common cell with at least six of its atoms to a layer, and never to a smaller one or a multiple of that, even where the two lattices match, so it usually meets the face at many different sites. The work of adhesion is the work to part them, or twice the metal's surface energy if that is less. The contact angle follows from it by the Young–Dupré equation.", "method": "r²SCAN+rVV10 with PAW at 450 eV, in the DFT code. The learned potential PET-MAD searched for the face's reconstruction and the film's placing, and DFT relaxed the lowest that it found, with the ceramic's lower half held and the film's outer layers rigid. There is no dipole correction. Each material's crystal and surface energy, and an insulator's band edges, were calculated once beforehand, and aren't among this design's timed runs.", "check_against_measurements": {"summary": "The work of adhesion was compared with published wetting, mostly read at second hand (Harding 1970, Ogino 1973, Li 1992, Gladkikh 2015, and others). Nearly all is of liquid drops, whose works were divided by 0.78, the median ratio of the liquids' measured tensions to the calculated surface energies. On 46 pairs, changes were 0.73 J/m² off, against 0.84 for predicting none, but changes of substrate alone were no better than predicting none, and Fe, Co and Ni on silica came out about 1 J/m² too low. So the least change is supported only for a change of metal. A single contact angle, fitted to all pairs, does better, at 0.60. Pairs that reacted in the laboratory were left out, though some are allowed here, such as Ti on MgO. The angle was not scored, and the height and the barrier are unchecked. Three pairs that were found later, on Y₂O₃ and BaTiO₃, were missed by 0.4 to 0.6 J/m², and leave those figures nearly as they are. Only 16 of the listed crystals were compared, so the rest are unchecked, as are films of Sb, Bi and compounds.", "properties": {"work of adhesion": {"bar": "missed, with an error in a change of 0.73 J/m² where at most 0.45 was allowed, and 73% of signs right where 80% were needed", "least_change_taken_as_resolved": "0.8 J/m²"}}, "failed": {"a work of adhesion's change between two substrates": "an error in a change of 0.68 J/m², against a bar of 0.45 and 0.60 for predicting no change"}}, "known_limit": "The work to part is the strained film's, while the metal's surface energy is the unstrained one. The contact angle, the cap on the work of adhesion and any interface energy therefore mix the two, and may be biased where the strain changes the film's area by over 5%, as it does in this cell. The size of that bias wasn't calculated.", "work_of_adhesion_J_per_m2": 0.85, "work_to_part_J_per_m2": 0.85, "work_to_part_before_sides_relax_J_per_m2": 1.13, "work_to_part_by_PET_MAD_J_per_m2": 0.43, "given_back_as_sides_relax_J_per_m2": {"film": 0.04, "ceramic": 0.24}, "contact_angle_degrees": 135, "metal_surface_energy_J_per_m2": 2.91, "ceramic_surface_energy_mean_of_both_faces_J_per_m2": 0.93, "first_layer_above_highest_ceramic_atom_angstrom": 2.15, "first_layer_to_nearest_ceramic_atom": {"Ir–O": {"least_angstrom": 2.16, "mean_angstrom": 2.93, "film_atoms": 14, "film_atoms_near_the_least": 4, "near_means_within_angstrom": 0.35}, "Ir–P": {"least_angstrom": 3.38, "mean_angstrom": 3.81, "film_atoms": 14, "film_atoms_near_the_least": 6, "near_means_within_angstrom": 0.35}, "Ir–Y": {"least_angstrom": 3.33, "mean_angstrom": 3.73, "film_atoms": 14, "film_atoms_near_the_least": 4, "near_means_within_angstrom": 0.35}}, "in_the_top_angstrom_of_a_cell_of_the_bare_face": "2 O", "area_angstrom2": 82.8, "film_principal_strains": [-0.0311, -0.0414], "angle_as_laid_between_film_shortest_in_plane_bond_and_face_shortest_repeat_degrees": 10.8, "k_mesh": [4, 2, 1], "electron_barrier_with_HSE06_edges_eV": 4.18, "ceramic_HSE06_gap_on_its_mesh_eV": 7.91, "barrier_range_over_the_middle_atoms_eV": 0.17, "barrier_definition": "The bulk's HSE06 conduction edge, lined up on the electrostatic potential at the slab's middle atoms, less the slab's r²SCAN+rVV10 Fermi level. The range is the span of those atoms' line-ups. That span is between single sites of a thin, relaxed slab, and isn't the mean's error. In 173 test designs the innermost atoms alone moved the mean by at most about 0.25 eV.", "bulk_HSE06_and_r2SCAN_edges_seconds_on_16_CPUs": 46, "crystals": ["YPO₄ is indexed in I41/amd, with a = 6.876 Å, c = 6.019 Å, as DFT relaxed it. It started from the Crystallography Open Database's entry 1530427, which PET-MAD relaxed first."], "structure_relaxed_by_PET_MAD": {"cell_angstrom": [[0.0, 6.876, 0.0], [-12.038, 0.0, 0.0], [0.0, 0.0, 29.133]], "elements": ["O", "O", "O", "O", "P", "P", "O", "O", "O", "O", "O", "O", "Y", "Y", "Y", "Y", "P", "P", "O", "O", "O", "O", "O", "O", "O", "O", "O", "O", "P", "P", "O", "O", "O", "O", "O", "O", "Y", "Y", "Y", "Y", "P", "P", "O", "O", "O", "O", "O", "O", "O", "O", "O", "O", "P", "P", "O", "O", "O", "O", "O", "O", "Y", "Y", "Y", "Y", "P", "P", "O", "O", "O", "O", "O", "O", "Ir", "Ir", "Ir", "Ir", "Ir", "Ir", "Ir", "Ir", "Ir", "Ir", "Ir", "Ir", "Ir", "Ir", "Ir", "Ir", "Ir", "Ir", "Ir", "Ir", "Ir", "Ir", "Ir", "Ir", "Ir", "Ir", "Ir", "Ir", "Ir", "Ir", "Ir", "Ir", "Ir", "Ir", "Ir", "Ir", "Ir", "Ir", "Ir", "Ir", "Ir", "Ir", "Ir", "Ir", "Ir", "Ir", "Ir", "Ir", "Ir", "Ir", "Ir", "Ir", "Ir", "Ir", "Ir", "Ir"], "positions_angstrom": [[-2.498, 3.437, 5.5], [-8.517, 3.437, 5.5], [-2.018, 6.876, 5.5], [-8.037, 6.876, 5.5], [-1.488, 3.439, 6.621], [-7.507, 3.439, 6.621], [-4.031, 1.187, 6.608], [-10.05, 1.187, 6.608], [-0.482, 2.251, 6.607], [-6.501, 2.251, 6.607], [-0.484, 4.627, 6.606], [-6.502, 4.627, 6.606], [-4.421, 3.438, 6.745], [-10.44, 3.438, 6.745], [-6.113, 0.0, 6.743], [-0.094, 0.0, 6.743], [-3.027, 6.876, 6.622], [-9.046, 6.876, 6.622], [-4.032, 5.688, 6.609], [-10.051, 5.688, 6.609], [-2.133, 0.0, 7.91], [-8.152, 0.0, 7.91], [-2.38, 3.438, 7.911], [-8.399, 3.438, 7.911], [-5.48, 6.876, 8.936], [-11.499, 6.876, 8.936], [-5.053, 3.439, 8.935], [-11.072, 3.439, 8.935], [-4.514, 0.0, 10.14], [-10.533, 0.0, 10.14], [-0.959, 4.644, 10.14], [-6.978, 4.644, 10.14], [-3.556, 5.671, 10.14], [-9.574, 5.671, 10.14], [-3.556, 1.206, 10.14], [-9.574, 1.206, 10.14], [-1.505, 0.0, 10.14], [-7.524, 0.0, 10.14], [-3.009, 3.438, 10.14], [-9.028, 3.438, 10.14], [-6.019, 3.438, 10.14], [0.0, 3.438, 10.14], [-0.959, 2.233, 10.14], [-6.978, 2.233, 10.14], [-5.056, 3.428, 11.354], [-11.086, 3.443, 11.366], [-5.466, 6.871, 11.366], [-11.495, 6.885, 11.355], [-2.428, 3.436, 12.374], [-8.475, 3.399, 12.385], [-2.085, 6.861, 12.38], [-8.079, 6.897, 12.383], [-1.475, 3.393, 13.58], [-7.463, 3.466, 13.536], [-4.037, 1.191, 13.573], [-10.015, 1.178, 13.609], [-0.476, 2.223, 13.565], [-6.535, 2.24, 13.606], [-0.546, 4.617, 13.667], [-6.482, 4.647, 13.459], [-4.48, 3.436, 13.585], [-10.494, 3.422, 13.65], [-6.058, 6.872, 13.652], [-0.034, 6.856, 13.587], [-3.038, 6.896, 13.585], [-9.089, 6.829, 13.536], [-3.969, 5.673, 13.662], [-10.07, 5.648, 13.458], [-2.023, 0.123, 14.736], [-8.157, -0.177, 14.75], [-2.493, 3.284, 14.726], [-8.391, 3.595, 14.753], [-11.294, 6.879, 16.911], [-10.446, 11.293, 16.97], [-9.585, 8.831, 17.026], [-13.883, 7.361, 16.877], [-12.995, 4.91, 17.028], [-12.124, 9.332, 16.952], [-16.467, 7.854, 16.958], [-15.605, 5.395, 17.028], [-14.716, 9.834, 16.864], [-19.016, 8.352, 17.027], [-18.147, 5.893, 16.968], [-17.313, 10.322, 16.91], [-20.745, 6.392, 16.856], [-19.898, 10.799, 16.859], [-11.002, 8.357, 19.218], [-10.121, 5.912, 19.154], [-9.284, 10.329, 19.206], [-13.59, 8.84, 19.126], [-12.715, 6.405, 19.193], [-11.861, 10.816, 19.221], [-16.149, 9.349, 19.15], [-15.299, 6.893, 19.204], [-14.437, 11.304, 19.214], [-18.741, 9.842, 19.194], [-17.879, 7.377, 19.217], [-17.02, 4.917, 19.224], [-20.455, 7.867, 19.219], [-19.605, 5.398, 19.145], [-10.711, 9.839, 21.419], [-9.851, 7.383, 21.419], [-8.991, 4.927, 21.419], [-13.29, 10.33, 21.419], [-12.43, 7.874, 21.419], [-11.571, 5.418, 21.419], [-15.87, 10.821, 21.419], [-15.01, 8.365, 21.419], [-14.15, 5.909, 21.419], [-18.449, 11.312, 21.419], [-17.59, 8.856, 21.419], [-16.73, 6.4, 21.419], [-20.169, 9.348, 21.419], [-19.309, 6.892, 21.419], [-11.284, 6.892, 23.633], [-10.424, 11.312, 23.633], [-9.564, 8.856, 23.633], [-13.864, 7.383, 23.633], [-13.004, 4.927, 23.633], [-12.144, 9.348, 23.633], [-16.443, 7.874, 23.633], [-15.583, 5.418, 23.633], [-14.723, 9.839, 23.633], [-19.022, 8.365, 23.633], [-18.163, 5.909, 23.633], [-17.303, 10.33, 23.633], [-20.742, 6.4, 23.633], [-19.882, 10.821, 23.633]]}, "structure_relaxed_by_DFT": {"cell_angstrom": [[0.0, 6.876, 0.0], [-12.038, 0.0, 0.0], [0.0, 0.0, 29.133]], "elements": ["O", "O", "O", "O", "P", "P", "O", "O", "O", "O", "O", "O", "Y", "Y", "Y", "Y", "P", "P", "O", "O", "O", "O", "O", "O", "O", "O", "O", "O", "P", "P", "O", "O", "O", "O", "O", "O", "Y", "Y", "Y", "Y", "P", "P", "O", "O", "O", "O", "O", "O", "O", "O", "O", "O", "P", "P", "O", "O", "O", "O", "O", "O", "Y", "Y", "Y", "Y", "P", "P", "O", "O", "O", "O", "O", "O", "Ir", "Ir", "Ir", "Ir", "Ir", "Ir", "Ir", "Ir", "Ir", "Ir", "Ir", "Ir", "Ir", "Ir", "Ir", "Ir", "Ir", "Ir", "Ir", "Ir", "Ir", "Ir", "Ir", "Ir", "Ir", "Ir", "Ir", "Ir", "Ir", "Ir", "Ir", "Ir", "Ir", "Ir", "Ir", "Ir", "Ir", "Ir", "Ir", "Ir", "Ir", "Ir", "Ir", "Ir", "Ir", "Ir", "Ir", "Ir", "Ir", "Ir", "Ir", "Ir", "Ir", "Ir", "Ir", "Ir"], "positions_angstrom": [[-2.498, 3.437, 5.5], [-8.517, 3.437, 5.5], [-2.018, 6.876, 5.5], [-8.037, 6.876, 5.5], [-1.488, 3.439, 6.621], [-7.507, 3.439, 6.621], [-4.031, 1.187, 6.608], [-10.05, 1.187, 6.608], [-0.482, 2.251, 6.607], [-6.501, 2.251, 6.607], [-0.484, 4.627, 6.606], [-6.502, 4.627, 6.606], [-4.421, 3.438, 6.745], [-10.44, 3.438, 6.745], [-6.113, 0.0, 6.743], [-0.094, 0.0, 6.743], [-3.027, 6.876, 6.622], [-9.046, 6.876, 6.622], [-4.032, 5.688, 6.609], [-10.051, 5.688, 6.609], [-2.133, 0.0, 7.91], [-8.152, 0.0, 7.91], [-2.38, 3.438, 7.911], [-8.399, 3.438, 7.911], [-5.48, 6.876, 8.936], [-11.499, 6.876, 8.936], [-5.053, 3.439, 8.935], [-11.072, 3.439, 8.935], [-4.514, 0.0, 10.14], [-10.533, 0.0, 10.14], [-0.959, 4.644, 10.14], [-6.978, 4.644, 10.14], [-3.556, 5.671, 10.14], [-9.574, 5.671, 10.14], [-3.556, 1.206, 10.14], [-9.574, 1.206, 10.14], [-1.505, 0.0, 10.14], [-7.524, 0.0, 10.14], [-3.009, 3.438, 10.14], [-9.028, 3.438, 10.14], [-6.019, 3.438, 10.14], [0.0, 3.438, 10.14], [-0.959, 2.233, 10.14], [-6.978, 2.233, 10.14], [-5.05, 3.425, 11.344], [-11.08, 3.448, 11.355], [-5.472, 6.867, 11.355], [-11.501, 6.889, 11.344], [-2.438, 3.453, 12.355], [-8.48, 3.413, 12.36], [-2.077, 6.862, 12.356], [-8.072, 6.899, 12.36], [-1.477, 3.398, 13.555], [-7.459, 3.479, 13.506], [-4.045, 1.2, 13.514], [-10.007, 1.194, 13.574], [-0.47, 2.237, 13.511], [-6.546, 2.244, 13.577], [-0.562, 4.629, 13.658], [-6.474, 4.652, 13.412], [-4.481, 3.438, 13.595], [-10.489, 3.441, 13.635], [-6.064, 6.871, 13.637], [-0.034, 6.875, 13.595], [-3.038, 6.916, 13.555], [-9.094, 6.835, 13.506], [-3.952, 5.684, 13.656], [-10.079, 5.661, 13.412], [-2.022, 0.182, 14.704], [-8.174, -0.187, 14.725], [-2.492, 3.254, 14.703], [-8.38, 3.626, 14.724], [-11.29, 6.882, 16.832], [-10.444, 11.299, 16.876], [-9.583, 8.835, 16.928], [-13.882, 7.353, 16.838], [-12.986, 4.911, 16.928], [-12.122, 9.334, 16.879], [-16.463, 7.864, 16.876], [-15.603, 5.402, 16.932], [-14.712, 9.84, 16.838], [-19.005, 8.355, 16.929], [-18.14, 5.899, 16.874], [-17.303, 10.328, 16.832], [-20.739, 6.401, 16.839], [-19.893, 10.794, 16.837], [-10.992, 8.35, 19.135], [-10.12, 5.904, 19.072], [-9.277, 10.324, 19.106], [-13.571, 8.843, 19.061], [-12.709, 6.398, 19.104], [-11.851, 10.81, 19.135], [-16.144, 9.344, 19.071], [-15.294, 6.887, 19.105], [-14.428, 11.306, 19.109], [-18.733, 9.836, 19.106], [-17.87, 7.372, 19.129], [-17.012, 4.912, 19.139], [-20.447, 7.867, 19.112], [-19.589, 5.402, 19.067], [-10.704, 9.834, 21.348], [-9.845, 7.379, 21.348], [-8.985, 4.923, 21.348], [-13.284, 10.326, 21.348], [-12.424, 7.87, 21.348], [-11.564, 5.414, 21.348], [-15.864, 10.817, 21.348], [-15.004, 8.361, 21.348], [-14.144, 5.905, 21.348], [-18.443, 11.308, 21.348], [-17.583, 8.852, 21.348], [-16.723, 6.396, 21.348], [-20.163, 9.343, 21.348], [-19.303, 6.888, 21.348], [-11.278, 6.888, 23.562], [-10.418, 11.308, 23.562], [-9.558, 8.852, 23.562], [-13.857, 7.379, 23.562], [-12.997, 4.923, 23.562], [-12.138, 9.343, 23.562], [-16.437, 7.87, 23.562], [-15.577, 5.414, 23.562], [-14.717, 9.834, 23.562], [-19.016, 8.361, 23.562], [-18.156, 5.905, 23.562], [-17.296, 10.326, 23.562], [-20.736, 6.396, 23.562], [-19.876, 10.817, 23.562]]}, "run_times": ["search of a film's placings with PET-MAD (128 atoms): 99 s on 16 vCPUs (AMD EPYC).", "r²SCAN+rVV10 relaxation of a slab, 5 runs (56 to 128 atoms): 36 to 598 s each on 16 vCPUs (AMD EPYC).", "r²SCAN+rVV10 levels of a slab (128 atoms): 82 s on 16 vCPUs (Intel Xeon)."]}